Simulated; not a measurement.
{"formula": "Sc3CoAl5", "space_group": "Amm2", "property": "electric field gradients and quadrupole couplings", "method": {"name": "r²SCAN", "program": "dft", "known_error": "In our tests on 74 crystals, 83 quadrupole couplings of various elements lay typically 10% from the measured ones, and within 25% four times in five, though small ones can be far off."}, "notes": ["The gradients are for atoms at rest. Vzz is the tensor's principal value of largest size. A coupling is the size of eQVzz/h, for the isotope's tabulated quadrupole moment Q (Stone, IAEA, INDC(NDS)-0833, 2021). A site's number counts its element's sites in the structure's order.", "The remaining notes are on the crystal's structure and ground state.", "r²SCAN puts the magnetic metals Cr, Fe and Co too low in energy beside many of their compounds, so one that has been made can seem unstable, most of all where that element is among its competing phases."], "caution": "Some of these results are doubtful; see the notes after them.", "structure": {"cell": {"a": 4.239, "b": 11.832, "c": 6.305}, "sites": [["Sc", "2a", 0, 0, 0], ["Sc", "4d", 0, 0.2235, 0.3467], ["Co", "2b", 0.5, 0, 0.3285], ["Al", "2a", 0, 0, 0.4958], ["Al", "4e", 0.5, 0.1224, 0.6461], ["Al", "4e", 0.5, 0.1518, 0.0756]], "relaxed_in": "r²SCAN", "starting_structure": "a guess, made by putting other elements into another crystal's structure, and relaxing or resizing it with learned potentials"}, "values": {"sites": {"Sc1": {"Vzz_1e21_V_per_m2": 1.73, "asymmetry": 0.84, "isotope": "45Sc", "quadrupole_coupling_size_MHz": 9.22, "highest_NQR_line_MHz": 1.83}, "Sc2": {"Vzz_1e21_V_per_m2": -3.65, "asymmetry": 0.01, "isotope": "45Sc", "quadrupole_coupling_size_MHz": 19.4, "highest_NQR_line_MHz": 4.16}, "Co": {"Vzz_1e21_V_per_m2": 2.32, "asymmetry": 0.6, "isotope": "59Co", "quadrupole_coupling_size_MHz": 23.5, "highest_NQR_line_MHz": 4.85}, "Al1": {"Vzz_1e21_V_per_m2": -2.86, "asymmetry": 0.09, "Vzz_axis": "along a", "isotope": "27Al", "quadrupole_coupling_size_MHz": 10.2, "highest_NQR_line_MHz": 3.04}, "Al2": {"Vzz_1e21_V_per_m2": -1.96, "asymmetry": 0.25, "Vzz_axis": "towards a neighbouring Co", "isotope": "27Al", "quadrupole_coupling_size_MHz": 6.97, "highest_NQR_line_MHz": 2.06}, "Al3": {"Vzz_1e21_V_per_m2": 2.01, "asymmetry": 0.46, "Vzz_axis": "at 82° to its shortest bond (to Co)", "isotope": "27Al", "quadrupole_coupling_size_MHz": 7.13, "highest_NQR_line_MHz": 2.06}}}, "ground_state": {"method": "r²SCAN", "program": "dft", "energy_above_hull_meV_per_atom": 51, "magnetic_order": "none"}, "notes_on_the_results": {"notes": ["By Löwdin's projections, Al1's p orbital along the axis of Vzz holds 0.81 electrons, and the two across it 0.79 each on average; Al2's p orbital along the axis of Vzz holds 0.85 electrons, and the two across it 0.79 each on average; Al3's p orbital along the axis of Vzz holds 0.76 electrons, and the two across it 0.91 each on average. These counts move charge from anions to cations, so they compare only between sites with like neighbours, and to about 0.03 electron. In our tests an imbalance of under 0.2 electron followed the gradient poorly.", "At Sc1, Sc2 and Co, a coarser mesh of k-points may change the gradient by up to a quarter, or by 0.04 × 10²¹ V/m² where it is small.", "Where the asymmetry is near 1, Vzz's sign and axis say little."]}, "run_times": {"this_property": ["r²SCAN single point with electric field gradients, 2 runs (9 atoms): 16 s (1,300 k-points) and 20 s (2,600 k-points) on 16 vCPUs (AMD EPYC).", "r²SCAN single point (9 atoms, 576 k-points): 32 s on 4 vCPUs (AMD EPYC).", "Together these used 12 vCPU-minutes."]}}